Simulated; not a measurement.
{"formula": "Fe3Ru", "space_group": "P4/mmm", "property": "orbital make-up of the electronic states", "method": {"name": "r²SCAN, with Löwdin's projections of the states", "program": "our DFT code", "known_error": "In our tests on 61 crystals, our DFT code and VASP agreed within 0.05 eV on a centre and 1 point on a share nine times in ten, but another choice of orbitals often changes a share by 10 to 60% of itself, and typically moves a centre by 0.1 eV, or by 0.3 for an early metal's d and 0.7 for a metal's p."}, "notes": ["Our DFT code projects the states on free atoms' orbitals, made orthogonal by Löwdin's method, and our own script averages over energy, so counts and shares are approximate.", "A shell's centre is the mean energy of the middle 80% of its filled states, over all its element's atoms, and its marks are the means around their 10% and 90% points. Its count includes its share of the bonds, so a formally empty shell has one too.", "Energies are from the Fermi level, and states are counted down to −12 eV. A shell may have gaps between its marks, so its centre is a mean and needn't be a level. Weight in a distant band can pull a mark far out, and the centre too.", "Densities of states are of both spins, and are converged to about 5%, except beside narrow peaks and in dips. Those at the Fermi level are averaged over about 0.1 eV, so beside a steep edge they take in its tail.", "The rest of the states lies in shells that aren't named, such as most elements' outer s, or in no orbital, as between the atoms. Most metals' empty p shells aren't projected on, so their neighbours' counts and shares take in part of that weight.", "The remaining notes are on the crystal's structure and ground state.", "r²SCAN puts the magnetic metals Cr, Fe and Co too low in energy beside many of their compounds, so one that has been made can seem unstable, most of all where that element is among its competing phases.", "r²SCAN can give a metal moments that are too large, or that the real one lacks, and can choose the wrong order."], "values": {"filled_shells": {"Fe 3d": {"electrons_per_atom": 6.7, "centre_eV": -2.7, "lower_mark_eV": -4.8, "upper_mark_eV": -0.8}, "Ru 4d": {"electrons_per_atom": 7.4, "centre_eV": -2.75, "lower_mark_eV": -5.1, "upper_mark_eV": -0.6}}, "states_at_the_fermi_level_per_eV_per_atom": 0.7, "mean_states_per_eV_per_atom_in_ranges_from_the_fermi_level": {"−1.5 to 0 eV": 1.2, "−0.3 to 0 eV": 0.83, "0 to 0.3 eV": 0.67, "0 to 1.5 eV": 0.64}, "shares_at_the_fermi_level_percent": {"Fe 3d": 45, "Ru 4d": 44, "the rest": 11}, "states_at_the_fermi_level_per_eV_per_atom_of_its_element": {"Fe 3d": 0.42, "Ru 4d": 1.24}}, "structure": {"cell": {"a": 2.906, "c": 5.873}, "sites": [["Fe", "1a", 0, 0, 0], ["Fe", "2h", 0.5, 0.5, 0.2438], ["Ru", "1b", 0, 0, 0.5]], "relaxed_in": "r²SCAN", "starting_structure": "a calculated one from the Alexandria database"}, "ground_state": {"method": "r²SCAN", "program": "our DFT code", "energy_above_hull_meV_per_atom": 16, "magnetic_order": "ferromagnetic"}, "notes_on_the_results": {"notes": ["Within 1.5 eV of the Fermi level the density of states, per eV and atom and averaged over about 0.1 eV, is highest (1.81) at −1.30 eV. It stays above half of that from −2.93 to −0.23 eV, which reaches beyond those 1.5 eV. Within 1.5 eV of the Fermi level it is lowest (0.39) at +0.60 eV."]}, "run_times": {"this_property": ["Our DFT code, r²SCAN single point with density of states (4 atoms, 864 k-points, 5,819-point k-mesh for the density of states, spin-polarised): 87 s on 4 vCPUs (Intel Xeon)."]}}